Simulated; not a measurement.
{"film": "amorphous In–Ga–Zn oxide (In:Ga:Zn = 4:2:3)", "defect": "one added H", "series": "Added H atoms in amorphous In–Ga–Zn oxide (In:Ga:Zn = 4:2:3), from site to site", "method": "Plane-wave PAW DFT in our DFT code, at the one k-point (¼, ¼, ¼) and at the film's own fixed lattice. r²SCAN found the structures, with the middle of a smooth cutoff at 330 eV in the searches and then at 540 eV. HSE06, DD-PBE0 and HISS are single points at those structures, at 510 eV. DD-PBE0 has 1/ε∞ = 0.267 of exact exchange, by the film's calculated ε∞, and HISS is a double range-separated hybrid. An even number of electrons was relaxed without spin, and then tested for a lower magnetic state in r²SCAN, but in the hybrids only at saddles with a narrow gap. \"HSE06, relaxed\" is no single point, but has each structure converged again in HSE06. At each charge DFT relaxed starting structures about the site, and for a full shell that stayed there a learned potential proposed more. The lowest form at the site was taken, which needn't be the lowest in the cell. Where hops were searched, it then settled, step by step, into any lower minimum that it reaches with its electrons kept, either over less than 0.2 eV or, if that minimum is no hop away, by a way no higher than its lowest hop. Values are for the settled form unless they say otherwise. H was searched throughout one sphere, of radius 3.5 Å about an O, so its forms lie at different places. At +1 it's a hydroxyl. At −1 it was searched as H⁻ on metal, and separately as a hydroxyl beside two electrons that metals trap within 4.2 Å of the H, and a level takes the lower of those in each method unless it says otherwise. That second search mostly began by drawing two metals together as the O between them made way. It had no learned potential, hops or settling, so how fast its form arises is unknown, and charge 0 wasn't started from it. A hop moves an O or H by over 1.5 Å to another site, or changes what an H is bonded to. It keeps any trapped electrons at every minimum and saddle on its way, and in r²SCAN has a barrier back of at least 0.15 eV. Its barrier is r²SCAN's highest saddle over the start, with no zero-point energy or correction for images. Where it has several, those within 0.1 eV of that one were tested too, and some lower ones, as where its prefactor is large. Its rate adds the waiting time over any of them that lengthens the wait by a quarter or more in some method. An untested one may still be the slowest. A rate is along that one way, and counts no time in any minimum but the start. A hop's end may fall further. A single hop may be undone, so these aren't the activation energies of diffusion. Climbing-image nudged elastic bands (NEBs) ran towards the likeliest neighbouring minima. A saddle was sought at each hump, and any that converged was relaxed down both sides, until saddles, or NEBs with no hump, joined the two ends, or a few rounds had run. The lowest hops found are given, with each sort of end in turn. Rates are from harmonic transition-state theory with quantum modes and no thermal expansion, times Skodje and Truhlar's tunnelling factor for a parabolic barrier. A prefactor is one saddle's rate divided by exp(−barrier/kT), so it includes the zero-point energy, which the barrier leaves out. Every method's rate has r²SCAN's prefactor, in which any other mode within 15 cm⁻¹ of zero counts as 15. The modes are the whole cell's, at the lower cutoff. Structures and charges are r²SCAN's. In, Ga and Zn count as bonded to O within 2.65, 2.35 and 2.5 Å, and to H within 2.45, 2.2 and 2.25. A bond to O is broken or made if it passes that by 0.15 Å on both sides. Coordinates are in Å from the O, the vacant site, the H or the middle of two H.", "film's_making": "The film is modelled by 6 cubic, periodic and stoichiometric cells of 168 atoms, with no surface and no hydrogen of their own. A learned potential cooled each from a melt, at 10 K/ps from 1,900 to 700 K, at no pressure. 2 more of this film's cells were dropped for beginning to crystallise. r²SCAN relaxed the cells to zero pressure, though a cube keeps a shear stress of about 1 GPa, and aged them: it put a vacancy (neutral, and +2) or a proton at each O, or a hydride beside each metal atom, relaxed, undid that and relaxed again, and kept any form that was over 0.04 eV lower with no O–O or metal–metal bond. A wider search can still find lower ones. A sputtered or ALD film isn't made so, and its structure may differ.", "known_errors": "At 34 sites r²SCAN's search was repeated with twice the effort and another seed. Of their 50 lowest barriers, 37 stayed within 0.05 eV. The rest moved by a median of 24%, and three several-fold, mostly as the defect began in another form. At the full cutoff and with opposite finite differences, 12 hops' r²SCAN prefactors moved by 0.08 of a decade (root mean square; 20%), but the harmonic approximation itself wasn't tested. Converged again in cells eight times as large, in r²SCAN at the lower cutoff, 61 barriers moved by 0.10 eV (root mean square; 12% of their mean), and most where the defect rearranges the film widely. Nine more had saddles whose filled level lay over r²SCAN's conduction edge or within 0.3 eV of it, and at least four of those ionised. Even with their electrons kept at the defect, the nine fell by 25% on average (17% in HSE06 at those structures), and two by over 75%. At the same structures, 31 r²SCAN barriers differed in VASP by 0.05 eV (root mean square; 6%). Against the RPA at the same structures, 36 barriers of defects with H were on average 12% lower in r²SCAN, and 7 to 8% in HSE06 and DD-PBE0, while HISS's scattered by 12%. For 24 of bare vacancies, the root mean square difference was 5% in HSE06 and DD-PBE0, 10% in r²SCAN and 14% in HISS. ", "lab_check": "We found no measurement of single hops in a film, or of H⁻'s, so only H⁺'s long-range diffusion was tested. For H⁺ in crystalline In₂O₃, HSE06's diffusivity at 450 °C was 6 times the measured one, within our bar of 30 times, but its activation energy was 44% (0.21 eV) too high, which misses our bar of 25%. In amorphous InGaZnO₄, HSE06's diffusivity (a geometric mean of eight cells) was off from four measured ones by a factor of 12 (from the logarithms' root mean square), within the bar of 30, being about 12 times too low at 100 °C and 19 times too high at 400. Its activation energy was 54% (0.44 eV) over the slope through those four, which misses the bar of 25%, and the other methods' were 46 to 68% over. The search was widened after the first comparison, in which HSE06 had a factor of 14 and 61%. The four are from one study, by way of a later paper's figure, of films rich in H whose ratio we took to be 1:1:1, and don't lie on one line: deuterium's slope up to 200 °C is 0.89 eV, and H's from 300 °C is 1.29. In crystalline ZnO, where we set no bar as measured slopes disagree, HSE06's diffusivity at 300 °C was about 85 times two measured ones, which traps may lower. Models of films' anneals and transistors' drift that were built on like calculations have missed their tests against measurements.", "cell": {"atoms": "In32 Ga16 Zn24 O96", "side_Å": 12.91, "film's_density_g/cm³": 6.04}, "site": "cell 5, site 96, an O that was chosen at random, apart from its cell's others", "charges": [{"charge": "+1", "start": {"hydrogen_is": "a hydroxyl", "hydrogen": [{"nearest_O_Å": 0.989, "next_O_Å": 1.73, "between_those_O_Å": 2.72, "nearest_O's_metals": "Zn at 2.10 Å (4 O), In at 2.16 Å (6 O), In at 2.25 Å (6 O)", "Bader_charge_e": 0.61}]}, "search": "18 relaxations at neighbouring places, 37 NEBs and 48 saddles", "hops": [{"hop": "the proton moves to another O", "saddles_on_the_way": 1, "H_moves_Å": [1.47], "film's_change": {"furthest_move": "Zn by 0.78 Å", "move_over_0.5_Å": "1 Zn", "bonds_broken": "1 Ga–O and 1 Zn–O", "bonds_made": "1 Zn–O"}, "saddle": {"its_unstable_mode_moves_most": "H", "hydrogen": [{"nearest_O_Å": 1.194, "next_O_Å": 1.25, "between_those_O_Å": 2.39, "nearest_O's_metals": "Ga at 1.91 Å (4 O), In at 2.22 Å (6 O), In at 2.29 Å (6 O)", "Bader_charge_e": 0.61}], "atoms_within_3.5_Å_of_the_moving_H_xyz": "H 0.00 0.00 0.00; O -0.71 -0.11 -0.96; O 1.08 0.03 0.63; In 1.49 -0.48 -1.51; Ga -1.96 -1.24 -0.06; Zn 0.90 2.06 0.75; O -1.67 -0.72 1.66; In -1.79 1.64 -1.76; Zn -2.05 1.21 1.86; Zn -0.27 -1.61 2.57; O -0.33 2.98 -0.56; O -0.33 2.11 2.23; O 1.96 1.58 -1.80; O 1.10 -2.49 -1.65; In 2.87 -0.76 1.53; O -2.80 1.92 0.12", "imaginary_wavenumber_cm⁻¹": 929}, "end": {"hydrogen_is": "a hydroxyl", "hydrogen": [{"nearest_O_Å": 0.98, "next_O_Å": 1.89, "between_those_O_Å": 2.68, "nearest_O's_metals": "Ga at 2.00 Å (4 O), In at 2.27 Å (6 O), In at 2.35 Å (6 O)", "Bader_charge_e": 0.58}]}, "end_over_the_start_eV": {"r²SCAN": 0.76, "HSE06": 0.75, "DD-PBE0": 0.75, "HISS": 0.77, "HSE06, relaxed": 0.75}, "barrier_eV": {"r²SCAN": 0.92, "HSE06": 0.96, "DD-PBE0": 0.97, "HISS": 1.03, "HSE06, relaxed": 0.96}, "barrier's_range_across_methods": {"eV": 0.1, "percent_of_their_mean": 11}, "zero-point_change_eV": -0.13, "rates": {"100 °C": {"prefactor_THz": 320.0, "log10_of_the_rate_per_second": {"r²SCAN": 2.0, "HSE06": 1.6, "DD-PBE0": 1.4, "HISS": 0.6, "HSE06, relaxed": 1.5}, "range_in_decades": 1.4, "H's_rate_over_D's": 2.9}, "250 °C": {"prefactor_THz": 130.0, "log10_of_the_rate_per_second": {"r²SCAN": 5.2, "HSE06": 4.9, "DD-PBE0": 4.8, "HISS": 4.2, "HSE06, relaxed": 4.8}, "range_in_decades": 1.0, "H's_rate_over_D's": 2.3}, "400 °C": {"prefactor_THz": 78.0, "log10_of_the_rate_per_second": {"r²SCAN": 7.0, "HSE06": 6.7, "DD-PBE0": 6.6, "HISS": 6.2, "HSE06, relaxed": 6.7}, "range_in_decades": 0.8, "H's_rate_over_D's": 2.0}}}, {"hop": "the proton moves to another O", "saddles_on_the_way": 2, "H_moves_Å": [3.42], "film's_change": {"furthest_move": "Zn by 0.83 Å", "move_over_0.5_Å": "1 Zn", "bonds_broken": "1 Ga–O and 1 Zn–O", "bonds_made": "1 Zn–O"}, "saddle": {"its_unstable_mode_moves_most": "H", "hydrogen": [{"nearest_O_Å": 1.237, "next_O_Å": 1.26, "between_those_O_Å": 2.43, "nearest_O's_metals": "In at 2.13 Å (6 O), Zn at 2.13 Å (5 O), In at 2.14 Å (5 O)", "Bader_charge_e": 0.59}], "atoms_within_3.5_Å_of_the_moving_H_xyz": "H 0.00 0.00 0.00; O -0.71 0.99 0.20; O 1.05 -0.68 0.19; In 1.08 1.31 1.29; O -0.99 -0.49 -2.18; O -0.22 -0.22 2.48; In -0.82 1.56 -1.86; In 0.34 -2.05 1.66; O 1.76 1.89 -0.75; Zn -1.95 0.54 1.87; O -1.66 -2.17 0.65; Zn 2.03 -1.67 -1.15; In -1.94 -2.05 -1.44", "imaginary_wavenumber_cm⁻¹": 1209}, "end": {"hydrogen_is": "a hydroxyl", "hydrogen": [{"nearest_O_Å": 1.001, "next_O_Å": 1.68, "between_those_O_Å": 2.67, "nearest_O's_metals": "Zn at 2.00 Å (4 O), In at 2.19 Å (6 O), In at 2.36 Å (6 O)", "Bader_charge_e": 0.61}]}, "end_over_the_start_eV": {"r²SCAN": -0.38, "HSE06": -0.39, "DD-PBE0": -0.38, "HISS": -0.36, "HSE06, relaxed": -0.39}, "barrier_eV": {"r²SCAN": 1.07, "HSE06": 1.08, "DD-PBE0": 1.1, "HISS": 1.17, "HSE06, relaxed": 1.07}, "barrier's_range_across_methods": {"eV": 0.1, "percent_of_their_mean": 9}, "zero-point_change_eV": -0.13, "rates": {"100 °C": {"prefactor_THz": 4400.0, "log10_of_the_rate_per_second": {"r²SCAN": 1.2, "HSE06": 1.0, "DD-PBE0": 0.8, "HISS": -0.1, "HSE06, relaxed": 1.2}, "range_in_decades": 1.3, "H's_rate_over_D's": 6.0}, "250 °C": {"prefactor_THz": 1000.0, "log10_of_the_rate_per_second": {"r²SCAN": 4.7, "HSE06": 4.6, "DD-PBE0": 4.4, "HISS": 3.8, "HSE06, relaxed": 4.7}, "range_in_decades": 0.9, "H's_rate_over_D's": 3.2}, "400 °C": {"prefactor_THz": 520.0, "log10_of_the_rate_per_second": {"r²SCAN": 6.7, "HSE06": 6.6, "DD-PBE0": 6.5, "HISS": 6.0, "HSE06, relaxed": 6.7}, "range_in_decades": 0.7, "H's_rate_over_D's": 2.4}}}, {"hop": "the proton moves to another O", "saddles_on_the_way": 3, "at_the_highest": "a rearrangement on the way", "H_moves_Å": [3.24], "film's_change": {"furthest_move": "O by 1.34 Å", "move_over_0.5_Å": "3 O, 1 Zn and 1 Ga", "bonds_broken": "1 In–O, 1 Ga–O and 1 Zn–O", "bonds_made": "1 Ga–O and 1 Zn–O"}, "saddle": {"its_unstable_mode_moves_most": "Zn", "hydrogen": [{"nearest_O_Å": 1.033, "next_O_Å": 1.51, "between_those_O_Å": 2.53, "nearest_O's_metals": "Zn at 2.00 Å (3 O), In at 2.13 Å (6 O), In at 2.46 Å (6 O)", "Bader_charge_e": 0.6}], "moving_O's_metals": "Ga at 1.84 Å (4 O), Ga at 1.90 Å (5 O)", "atoms_within_3.5_Å_of_the_moving_O_xyz": "O 0.00 0.00 0.00; H -0.93 -1.17 0.19; Ga -0.03 1.83 0.00; Ga 0.47 -0.70 -1.70; O -1.65 -1.91 0.16; Zn -2.65 -0.22 -0.20; O 1.68 0.71 -2.08; O -1.26 -0.64 -2.41; O 0.49 -2.54 -1.39; O -1.51 2.38 0.97; O -0.53 2.30 -1.85; O 0.59 1.34 2.64; O 1.72 2.55 0.36; In -0.08 -3.19 0.84", "imaginary_wavenumber_cm⁻¹": 87}, "end": {"hydrogen_is": "a hydroxyl", "hydrogen": [{"nearest_O_Å": 1.005, "next_O_Å": 1.62, "between_those_O_Å": 2.59, "nearest_O's_metals": "Ga at 1.89 Å (4 O), Ga at 1.96 Å (5 O)", "Bader_charge_e": 0.62}]}, "end_over_the_start_eV": {"r²SCAN": 0.7, "HSE06": 0.76, "DD-PBE0": 0.78, "HISS": 0.96, "HSE06, relaxed": 0.75}, "barrier_eV": {"r²SCAN": 1.2, "HSE06": 1.22, "DD-PBE0": 1.23, "HISS": 1.3, "HSE06, relaxed": 1.21}, "barrier's_range_across_methods": {"eV": 0.1, "percent_of_their_mean": 8}, "zero-point_change_eV": -0.06, "rates": {"100 °C": {"prefactor_THz": 200.0, "log10_of_the_rate_per_second": {"r²SCAN": -1.8, "HSE06": -2.1, "DD-PBE0": -2.3, "HISS": -3.2, "HSE06, relaxed": -2.1}, "range_in_decades": 1.3, "H's_rate_over_D's": 1.2}, "250 °C": {"prefactor_THz": 150.0, "log10_of_the_rate_per_second": {"r²SCAN": 2.7, "HSE06": 2.4, "DD-PBE0": 2.4, "HISS": 1.7, "HSE06, relaxed": 2.5}, "range_in_decades": 1.0, "H's_rate_over_D's": 1.2}, "400 °C": {"prefactor_THz": 130.0, "log10_of_the_rate_per_second": {"r²SCAN": 5.2, "HSE06": 5.0, "DD-PBE0": 4.9, "HISS": 4.4, "HSE06, relaxed": 5.0}, "range_in_decades": 0.7, "H's_rate_over_D's": 1.1}}}, {"hop": "the proton moves to another O", "saddles_on_the_way": 1, "H_moves_Å": [3.6], "film's_change": {"furthest_move": "Zn by 0.77 Å", "move_over_0.5_Å": "1 Zn", "bonds_broken": "1 Ga–O and 1 Zn–O", "bonds_made": "1 In–O and 2 Zn–O"}, "saddle": {"its_unstable_mode_moves_most": "H", "hydrogen": [{"nearest_O_Å": 0.967, "next_O_Å": 2.5, "between_those_O_Å": 3.32, "nearest_O's_metals": "Ga at 1.83 Å (4 O), Zn at 2.07 Å (5 O)", "Bader_charge_e": 0.55}], "atoms_within_3.5_Å_of_the_moving_H_xyz": "H 0.00 0.00 0.00; O 0.70 0.52 0.41; Zn -1.87 -0.95 0.21; Zn 1.92 0.23 -1.23; Ga 1.07 -0.14 2.08; O -1.91 0.15 -1.60; O -0.74 -2.41 -0.22; O 0.54 1.25 -2.32; Zn -1.09 1.99 -1.50; O -2.28 0.25 1.65; O 2.07 -1.77 -0.93; Zn 0.97 -2.88 0.44; O 1.15 -1.98 2.29", "imaginary_wavenumber_cm⁻¹": 189}, "end": {"hydrogen_is": "a hydroxyl", "hydrogen": [{"nearest_O_Å": 0.977, "next_O_Å": 2.31, "between_those_O_Å": 3.08, "nearest_O's_metals": "Ga at 1.86 Å (4 O), Zn at 2.10 Å (5 O), Zn at 2.22 Å (4 O)", "Bader_charge_e": 0.61}]}, "end_over_the_start_eV": {"r²SCAN": 0.66, "HSE06": 0.75, "DD-PBE0": 0.76, "HISS": 0.88, "HSE06, relaxed": 0.72}, "barrier_eV": {"r²SCAN": 1.26, "HSE06": 1.31, "DD-PBE0": 1.33, "HISS": 1.45, "HSE06, relaxed": 1.3}, "barrier's_range_across_methods": {"eV": 0.19, "percent_of_their_mean": 15}, "zero-point_change_eV": -0.07, "rates": {"100 °C": {"prefactor_THz": 560.0, "log10_of_the_rate_per_second": {"r²SCAN": -2.2, "HSE06": -3.0, "DD-PBE0": -3.2, "HISS": -4.9, "HSE06, relaxed": -2.9}, "range_in_decades": 2.6, "H's_rate_over_D's": 1.2}, "250 °C": {"prefactor_THz": 490.0, "log10_of_the_rate_per_second": {"r²SCAN": 2.6, "HSE06": 2.0, "DD-PBE0": 1.9, "HISS": 0.7, "HSE06, relaxed": 2.1}, "range_in_decades": 1.9, "H's_rate_over_D's": 1.2}, "400 °C": {"prefactor_THz": 480.0, "log10_of_the_rate_per_second": {"r²SCAN": 5.3, "HSE06": 4.9, "DD-PBE0": 4.7, "HISS": 3.8, "HSE06, relaxed": 4.9}, "range_in_decades": 1.5, "H's_rate_over_D's": 1.1}}}]}, {"charge": "−1", "start": {"hydrogen_is": "H on metal", "hydrogen": [{"nearest_O_Å": 2.339, "its_metals": "Ga at 1.60 Å (3 O), Zn at 1.96 Å (4 O)", "Bader_charge_e": -0.41}]}, "search": "22 relaxations at neighbouring places, 16 NEBs and 22 saddles", "ionising": "It can give electrons to the conduction band, as it becomes a hydroxyl. In r²SCAN the lowest such way found has its top 1.31 eV over the start. That is only an upper bound, and has no rate, since the band lies well over its true edge at this k-point.", "hops": [{"hop": "H moves among the metals", "saddles_on_the_way": 1, "H_moves_Å": [3.32], "film's_change": {"furthest_move": "O by 0.98 Å", "move_over_0.5_Å": "1 O", "bonds_broken": "2 In–O", "bonds_made": "1 In–O and 1 Ga–O"}, "saddle": {"its_unstable_mode_moves_most": "H", "hydrogen": [{"nearest_O_Å": 2.202, "its_metals": "Zn at 1.53 Å (3 O)", "Bader_charge_e": -0.35}], "atoms_within_3.5_Å_of_the_moving_H_xyz": "H 0.00 0.00 0.00; Zn -0.57 1.41 0.11; O 1.22 -0.59 -1.74; Ga 2.52 0.06 -0.49; Zn 0.60 -2.31 -1.22; O -2.11 1.11 1.44; Zn -0.23 0.04 -2.92; O 0.30 2.77 1.32; O 2.62 1.88 -0.52; O 3.04 -0.55 1.18; O 0.03 0.30 3.33; O -2.09 -2.13 1.64; O -1.61 2.87 -0.87; Ga -2.70 -0.49 2.12", "imaginary_wavenumber_cm⁻¹": 181}, "end": {"hydrogen_is": "H on metal", "hydrogen": [{"nearest_O_Å": 2.413, "its_metals": "Zn at 1.64 Å (3 O), Zn at 1.80 Å (4 O)", "Bader_charge_e": -0.4}]}, "end_over_the_start_eV": {"r²SCAN": -0.2, "HSE06": -0.17, "DD-PBE0": -0.17, "HISS": -0.14, "HSE06, relaxed": -0.17}, "barrier_eV": {"r²SCAN": 0.63, "HSE06": 0.72, "DD-PBE0": 0.73, "HISS": 0.81, "HSE06, relaxed": 0.72}, "barrier's_range_across_methods": {"eV": 0.18, "percent_of_their_mean": 25}, "zero-point_change_eV": -0.04, "rates": {"100 °C": {"prefactor_THz": 14.0, "log10_of_the_rate_per_second": {"r²SCAN": 4.7, "HSE06": 3.4, "DD-PBE0": 3.3, "HISS": 2.2, "HSE06, relaxed": 3.5}, "range_in_decades": 2.4, "H's_rate_over_D's": 1.5}, "250 °C": {"prefactor_THz": 11.0, "log10_of_the_rate_per_second": {"r²SCAN": 7.0, "HSE06": 6.1, "DD-PBE0": 6.0, "HISS": 5.3, "HSE06, relaxed": 6.2}, "range_in_decades": 1.7, "H's_rate_over_D's": 1.4}, "400 °C": {"prefactor_THz": 10.0, "log10_of_the_rate_per_second": {"r²SCAN": 8.3, "HSE06": 7.6, "DD-PBE0": 7.6, "HISS": 7.0, "HSE06, relaxed": 7.7}, "range_in_decades": 1.3, "H's_rate_over_D's": 1.3}}}, {"hop": "from H on metal to a hydroxyl", "saddles_on_the_way": 1, "H_moves_Å": [2.07], "film's_change": {"furthest_move": "O by 1.02 Å", "move_over_0.5_Å": "1 O", "bonds_broken": "1 In–O and 2 Zn–O"}, "saddle": {"its_unstable_mode_moves_most": "H", "hydrogen": [{"nearest_O_Å": 1.286, "next_O_Å": 2.91, "between_those_O_Å": 3.93, "nearest_O's_metals": "Zn at 1.92 Å (4 O), Zn at 1.96 Å (4 O), Zn at 2.03 Å (4 O)", "Bader_charge_e": 0.03}], "atoms_within_3.5_Å_of_the_moving_H_xyz": "H 0.00 0.00 0.00; O -1.16 -0.29 -0.48; Ga 1.67 0.33 0.47; Zn -1.24 1.41 0.62; Zn -0.29 -2.05 -0.43; Zn -1.22 0.17 -2.34; O 2.75 -0.35 -0.90; O 2.03 2.14 0.12; Zn 0.77 2.82 -1.13; O 2.48 -0.37 2.01; O -0.83 2.23 -2.28; O -0.32 2.75 1.87; O 0.67 -3.17 0.88; O 0.98 -2.59 -1.95; O -2.66 1.08 1.96", "imaginary_wavenumber_cm⁻¹": 1096}, "end": {"hydrogen_is": "a hydroxyl", "hydrogen": [{"nearest_O_Å": 0.982, "next_O_Å": 2.95, "between_those_O_Å": 3.47, "nearest_O's_metals": "Zn at 1.90 Å (4 O), Zn at 1.92 Å (4 O)", "Bader_charge_e": 0.49}], "trapped_electrons": {"of_the_highest_filled_level": "Ga with 3 O has 17% (and gains 0.65 e), Zn with 3 O has 14% (and gains 0.44 e)", "closest_of_those_metals": "Ga–Zn at 2.53 Å, against 3.09 in the perfect film"}}, "end_over_the_start_eV": {"r²SCAN": 0.39, "HSE06": 0.35, "DD-PBE0": 0.37, "HISS": 0.49, "HSE06, relaxed": 0.33}, "barrier_eV": {"r²SCAN": 0.85, "HSE06": 0.88, "DD-PBE0": 0.91, "HISS": 1.08, "HSE06, relaxed": 0.88}, "barrier's_range_across_methods": {"eV": 0.24, "percent_of_their_mean": 26}, "zero-point_change_eV": -0.1, "rates": {"100 °C": {"prefactor_THz": 650.0, "log10_of_the_rate_per_second": {"HSE06": 2.9, "DD-PBE0": 2.5, "HISS": 0.2, "HSE06, relaxed": 3.0}, "range_in_decades": 2.8, "H's_rate_over_D's": 3.7}, "250 °C": {"prefactor_THz": 220.0, "log10_of_the_rate_per_second": {"HSE06": 5.9, "DD-PBE0": 5.6, "HISS": 3.9, "HSE06, relaxed": 5.9}, "range_in_decades": 2.0, "H's_rate_over_D's": 2.3}, "400 °C": {"prefactor_THz": 140.0, "log10_of_the_rate_per_second": {"HSE06": 7.6, "DD-PBE0": 7.3, "HISS": 6.0, "HSE06, relaxed": 7.6}, "range_in_decades": 1.6, "H's_rate_over_D's": 1.9}}, "notes": ["At the saddle, in r²SCAN, the highest filled level lies over the conduction edge or within 0.3 eV of it, so in a larger cell the band may take its electrons."]}]}], "note_on_the_runs": "A run of rough relaxations has up to four, with the time of all and the steps of the longest.", "run_times": ["rough r²SCAN relaxations of a search, in our DFT code, 11 runs (169 atoms): 139 to 647 s each on 8 vCPUs (AMD EPYC).", "rough r²SCAN bands, with their saddles and descents, in our DFT code, 53 runs (169 atoms): 110 to 2,647 s each on 8 vCPUs (AMD EPYC, Intel Xeon).", "r²SCAN saddle search and single point, in our DFT code, 7 runs (169 atoms): 199 to 400 s each on 8 vCPUs (AMD EPYC).", "single points in HSE06, DD-PBE0, HISS, with the search for lower states, in our DFT code, 2 runs (169 atoms): 42 to 88 s each on one H100.", "HSE06 saddle search and single point, in our DFT code (169 atoms): 31 s on one H100.", "r²SCAN relaxation and single point, in our DFT code, 6 runs (169 atoms): 151 to 257 s each on 8 vCPUs (AMD EPYC).", "HSE06 relaxation and single point, in our DFT code (169 atoms): 24 s on one H100.", "the whole cell's rough r²SCAN force constants, by finite differences, in our DFT code, 7 runs (169 atoms): 166 to 202 s each on one H200.", "the whole cell's rough r²SCAN force constants, by finite differences, in our DFT code (169 atoms): 186 s on one H100.", "single points in HSE06, DD-PBE0, HISS, with the search for lower states, in our DFT code, 10 runs (169 atoms): 38 to 126 s each on one H200.", "HSE06 saddle search and single point, in our DFT code, 5 runs (169 atoms): 27 to 39 s each on one H200.", "HSE06 relaxation and single point, in our DFT code, 5 runs (169 atoms): 21 to 30 s each on one H200."]}